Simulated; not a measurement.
{"formula": "Sr4Ti3O10", "space_group": "I4/mmm", "property": "refractive index and optical absorption", "method": {"name": "r²SCAN by independent particles, moved to HSE06's gap, without excitons, local fields, phonons or spin–orbit coupling", "program": "dft", "known_error": "In our tests on 54 crystals with direct gaps over 1.2 eV, it missed the refractive index measured below the gap by 3% on average, while Abbe numbers were about a quarter too high, and absorption near the edge was often only half the measured."}, "notes": ["The onsets share the error of HSE06's gap. In our tests on 25 oxides of early transition metals to which it gave 2 to 4 eV, HSE06 missed the measured gap, mostly an edge of absorption, by 0.4 eV on average, and was usually too wide.", "The remaining notes are on the crystal's structure and ground state.", "The gap in r²SCAN is typically 20 to 30% too narrow, by our tests."], "values": {"refractive_index_at_long_wavelengths": 2.15, "electronic_permittivity": 4.61, "refractive_index_at_589_nm": 2.22, "refractive_index_at_589_nm_by_polarisation": {"across c": 2.21, "along c": 2.24}, "birefringence_at_long_wavelengths": 0.021, "birefringence_at_589_nm": 0.022, "abbe_number": 21, "onset_of_direct_absorption_at_1_per_μm_eV": 3.92, "onset_above_band_gap_eV": 0.56, "onset_of_direct_absorption_at_10_per_μm_eV": 4.26, "direct_absorption_at_589_nm_per_μm": 0, "efficiency_of_an_ideal_solar_cell_0.5_μm_thick_by_direct_absorption_percent": 0.2}, "measured": ["Measured: electronic permittivity 4.7 (powder, infrared reflectivity fit)."], "structure": {"cell": {"a": 3.905, "c": 28.146}, "sites": [["Sr", "4e", 0, 0, 0.2976], ["Sr", "4e", 0, 0, 0.4315], ["Ti", "2a", 0, 0, 0], ["Ti", "4e", 0, 0, 0.1401], ["O", "4c", 0, 0.5, 0], ["O", "4e", 0, 0, 0.0694], ["O", "4e", 0, 0, 0.2093], ["O", "8g", 0, 0.5, 0.1389]], "relaxed_in": "r²SCAN", "starting_structure": "a calculated one from the Materials Project"}, "ground_state": {"method": "r²SCAN", "program": "dft", "energy_above_hull_meV_per_atom": 0, "magnetic_order": "none"}, "notes_on_the_results": {"notes": ["Every transition is moved up by 1.10 eV, which makes the least direct gap 3.71 eV, as in HSE06. The band gap in HSE06 is 3.36 eV, and without phonons nothing is absorbed between the two.", "The transition across r²SCAN's least direct gap, at Γ, is weak: its Kane energy 2|p|²/m is 0.17 eV, as a mean over polarisations (0.26 across c and 0.00 along c). Several states lie at each end, and the Kane energy is summed over those at one end. The first transition at that point whose mean Kane energy is 1 eV or more lies 0.30 eV higher.", "Some polarisation reaches 1 per μm at 3.88 eV, and at 4.09 eV all of them do, a spread of 0.21 eV. By axis, it is first reached at 3.88 eV across c and 4.09 eV along c.", "Up to 11 eV, the mean ε₂, smoothed, has peaks of 6.7 at 5.7 eV and 4.3 at 10.1 eV."]}, "run_times": {"this_property": ["HSE06 single point with band energies (17 atoms, 49 k-points, bands at 1 k-point): 67 s on 16 vCPUs (Intel Xeon).", "r²SCAN single point with independent-particle optics, 2 runs (17 atoms, 81 k-points): 18 s (1 k-point for the optics, 62 empty bands) and 3.2 min (83 empty bands) on 4 vCPUs (Intel Xeon).", "Together these used 32 vCPU-minutes."]}}